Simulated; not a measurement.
{"formula": "FePd", "space_group": "P4/mmm", "property": "dilute substitutional solute", "of": {"solute": "Al"}, "method": {"name": "r²SCAN supercell, relaxed in a fixed cell and corrected for its strain", "program": "dft", "known_error": "In pure non-magnetic metals, plain r²SCAN missed 22 measured heats of solution by 0.13 eV on average and up to 0.5, 32 changes of volume by 0.6 Å³ and up to 3.8, with transition metals' the worst, and 18 bindings with a vacancy by 0.07 eV and up to 0.2, and all three heats at saturation were 0.3 to 0.7 eV too high; no compound was checked; no magnet was checked in this functional."}, "notes": ["One atom of Al took the place of one of Fe or Pd in a ferromagnetic supercell of 64 atoms that repeats every 10.7 Å, and the atoms were relaxed in the fixed cell. Each of two unlike sites was calculated.", "No site between the atoms was calculated. Each relaxation kept its starting symmetry, so a lower form with less would have been missed. Zero-point motion and the entropy of vibrations are left out.", "The remaining notes are on the crystal's structure and ground state.", "r²SCAN puts the magnetic metals Cr, Fe and Co too low in energy beside many of their compounds, so one that has been made can seem unstable, most of all where that element is among its competing phases.", "r²SCAN can give a metal moments that are too large, or that the real one lacks, and can choose the wrong order."], "structure": {"cell": {"a": 2.706, "c": 3.738}, "sites": [["Fe", "1a", 0, 0, 0], ["Pd", "1d", 0.5, 0.5, 0.5]], "relaxed_in": "r²SCAN", "starting_structure": "a calculated one from the Materials Project"}, "values": {"replaces": "Fe", "heat_of_solution_from_its_element_eV": -1.63, "chemical_potential_of_the_replaced_atom_for_that_heat_from_its_element_eV": -0.02, "heat_of_solution_at_saturation_eV": 0.38, "change_of_volume_Å3_per_solute_atom": 1.7}, "ground_state": {"method": "r²SCAN", "program": "dft", "energy_above_hull_meV_per_atom": 7, "magnetic_order": "ferromagnetic"}, "notes_on_the_results": {"notes": ["Its heat of solution on Fe is −1.63 eV, counted from fcc Al (space group Fm-3m), so dissolving it gives off heat. That is for the growth of the host that favours the solute most, with a chemical potential, counted from the element at 0 K, of −0.02 eV for Fe, in equilibrium with solid FePd₂ from Alexandria. It would be −0.76 eV on Pd, in the growth that favours each. At saturation the heat on Fe is 0.38 eV, with chemical potentials, counted from the elements at 0 K, of −2.02 eV for Al and −0.02 eV for Fe, in equilibrium with solid Fe₃Pd from our own calculations and solid Pd₂Al from the Materials Project. The higher that is, the less dissolves.", "Relaxing moves the nearest atoms: 8 Pd by 0.06 Å inwards on average; 4 Fe by 0.15 Å outwards on average. By the cell's stress and the host's bulk modulus, each atom of Al would swell the crystal by 1.7 Å³, or 12% of a mean atom's volume. The Al has next to no moment. It changes the crystal's net moment by −3.62 μB."]}, "run_times": {"this_property": ["Choice of a supercell: 4 s on 16 vCPUs (AMD EPYC).", "r²SCAN single point, 3 runs (2 atoms, 6,144 k-points, spin-polarised): 15 to 19 s each on 4 vCPUs (AMD EPYC), summing to 51 s.", "r²SCAN single point, 2 runs (64 atoms, 192 k-points, spin-polarised): 2.7 to 3.7 min each on 16 vCPUs (AMD EPYC).", "r²SCAN relaxation in a fixed cell, 4 runs (64 atoms, 16 k-points, spin-polarised): from 65 s (5 steps) to 88 s (6 steps) on 16 vCPUs (AMD EPYC), summing to 5.1 min.", "Together these used 3.1 vCPU-hours.", "Its runs, timed or not, include those on the perfect crystal, but not any shared ones behind its elements' energies and its competing phases."]}}